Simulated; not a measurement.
{"formula": "Hf4CuIn", "space_group": "P4/mmm", "property": "plasma frequency and Fermi velocity", "method": {"name": "r²SCAN", "program": "The DFT code and BoltzTraP2 26.3.1", "known_error": "In our tests on 28 metals, its plasma frequencies missed the measured ones by 13% in the median and were mostly too high, most of all in the magnets Fe and FeSn, at 1.7 and 2.6 times the measured."}, "notes": ["BoltzTraP2 interpolated the bands from 396 irreducible k-points. The sums over the Fermi surface are at 300 K, without spin–orbit coupling. The plasma frequency is Drude's, unscreened. All electrons are taken to have one mean free path λ, which isn't calculated. Correlations that make electrons heavier are left out."], "values": {"plasma_frequency_eV": 3.5, "rms_fermi_velocity_1e5_m_per_s": 3.86, "resistivity_times_mean_free_path_1e-16_ohm_m2": 17.6, "lowest_plasma_frequency_eV": 2.68, "highest_plasma_frequency_eV": 3.85, "resistivity_times_mean_free_path_along_best_axis_1e-16_ohm_m2": 14.8, "resistivity_times_mean_free_path_along_worst_axis_1e-16_ohm_m2": 28.4}, "structure": {"cell": {"a": 3.125, "c": 12.484}, "sites": [["Hf", "2g", 0, 0, 0.313], ["Hf", "2h", 0.5, 0.5, 0.1409], ["Cu", "1a", 0, 0, 0], ["In", "1d", 0.5, 0.5, 0.5]], "relaxed_in": "r²SCAN", "starting_structure": "a calculated one from the Alexandria database"}, "ground_state": {"method": "r²SCAN", "program": "dft", "energy_above_hull_meV_per_atom": 3, "magnetic_order": "none"}, "notes_on_the_results": {"notes": ["The plasma frequency is 3.85 eV in the ab plane and 2.68 along c, with a root mean square of 3.50. On their own k-mesh, these sums have 0.64 states per eV and atom at the Fermi level.", "The resistivity times λ is 14.8 × 10⁻¹⁶ Ω m² in the ab plane and 28.4 along c, with a harmonic mean of 17.6."]}, "run_times": {"this_property": ["r²SCAN single point with band energies, 2 runs (6 atoms, 392 k-points): 18 s (bands at 77 k-points) and 24 s (bands at 180 k-points) on 4 vCPUs (AMD EPYC).", "r²SCAN single point with band energies, 3 runs (6 atoms, 392 k-points): from 12 s to 15 s (both of those: bands at 320 k-points) on 16 vCPUs (AMD EPYC), summing to 40 s.", "BoltzTraP2, band interpolation and Boltzmann transport, 3 runs (6 atoms): from 5 s (5 bands, 396 irreducible k-points) to 6 s (5 bands, 180 irreducible k-points) on 4 vCPUs, summing to 17 s.", "Together these used 15 vCPU-minutes."]}}